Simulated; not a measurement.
{"material": "CuAu(101) on PbO(001) (litharge structure)", "family": "metal films on oxides and halides", "design": {"metal": "CuAu(101)", "substrate": "PbO(001)"}, "interface": "CuAu(101) on PbO(001) (litharge structure)", "metal_structure": "L1₀", "model": "A clean film on a clean face, at 0 K. It is strained to a common cell with at least six of its atoms to a layer, and never to a smaller one or a multiple of that, even where the two lattices match, so it usually meets the face at many different sites. The work of adhesion is the work to part them, or twice the metal's surface energy if that is less. The contact angle follows from it by the Young–Dupré equation.", "method": "r²SCAN+rVV10 with PAW at 450 eV, in the DFT code. The learned potential PET-MAD searched for the face's reconstruction and the film's placing, and DFT relaxed the lowest that it found, with the ceramic's lower half held and the film's outer layers rigid. There is no dipole correction. Each material's crystal and surface energy, and an insulator's band edges, were calculated once beforehand, and aren't among this design's timed runs.", "check_against_measurements": {"summary": "The work of adhesion was compared with published wetting, mostly read at second hand (Harding 1970, Ogino 1973, Li 1992, Gladkikh 2015, and others). Nearly all is of liquid drops, whose works were divided by 0.78, the median ratio of the liquids' measured tensions to the calculated surface energies. On 46 pairs, changes were 0.73 J/m² off, against 0.84 for predicting none, but changes of substrate alone were no better than predicting none, and Fe, Co and Ni on silica came out about 1 J/m² too low. So the least change is supported only for a change of metal. A single contact angle, fitted to all pairs, does better, at 0.60. Pairs that reacted in the laboratory were left out, though some are allowed here, such as Ti on MgO. The angle was not scored, and the height and the barrier are unchecked. Three pairs that were found later, on Y₂O₃ and BaTiO₃, were missed by 0.4 to 0.6 J/m², and leave those figures nearly as they are. Only 16 of the listed crystals were compared, so the rest are unchecked, as are films of Sb, Bi and compounds.", "properties": {"work of adhesion": {"bar": "missed, with an error in a change of 0.73 J/m² where at most 0.45 was allowed, and 73% of signs right where 80% were needed", "least_change_taken_as_resolved": "0.8 J/m²"}}, "failed": {"a work of adhesion's change between two substrates": "an error in a change of 0.68 J/m², against a bar of 0.45 and 0.60 for predicting no change"}}, "warnings": ["A barrier below about 1 eV may be no barrier at all, since r²SCAN's Fermi level stops near its own conduction edge, which lies up to 0.8 eV below HSE06's.", "There is no spin–orbit coupling, which weakens the bonds of metallic bismuth, and lowers the conduction edge of a compound of lead or bismuth.", "The film is perfectly ordered, and none of its elements is let gather at a face. Its contact angle is only formal."], "work_of_adhesion_J_per_m2": 0.67, "work_to_part_J_per_m2": 0.67, "work_to_part_before_sides_relax_J_per_m2": 0.7, "work_to_part_by_PET_MAD_J_per_m2": 0.42, "given_back_as_sides_relax_J_per_m2": {"film": 0.01, "ceramic": 0.02}, "contact_angle_degrees": 121, "metal_surface_energy_J_per_m2": 1.41, "ceramic_surface_energy_mean_of_both_faces_J_per_m2": 0.19, "first_layer_above_highest_ceramic_atom_angstrom": 2.71, "first_layer_to_nearest_ceramic_atom": {"Au–Pb": {"least_angstrom": 3.08, "mean_angstrom": 3.15, "film_atoms": 6, "film_atoms_near_the_least": 6, "near_means_within_angstrom": 0.35}, "Au–O": {"least_angstrom": 3.87, "mean_angstrom": 3.97, "film_atoms": 6, "film_atoms_near_the_least": 6, "near_means_within_angstrom": 0.35}, "Cu–Pb": {"least_angstrom": 2.75, "mean_angstrom": 3.19, "film_atoms": 6, "film_atoms_near_the_least": 3, "near_means_within_angstrom": 0.35}, "Cu–O": {"least_angstrom": 4.22, "mean_angstrom": 4.31, "film_atoms": 6, "film_atoms_near_the_least": 6, "near_means_within_angstrom": 0.35}}, "in_the_top_angstrom_of_a_cell_of_the_bare_face": "1 Pb", "area_angstrom2": 79.2, "film_principal_strains": [0.0337, -0.0112], "angle_as_laid_between_film_shortest_in_plane_bond_and_face_shortest_repeat_degrees": 14.0, "k_mesh": [5, 2, 1], "electron_barrier_with_HSE06_edges_eV": 0.91, "ceramic_HSE06_gap_on_its_mesh_eV": 1.89, "barrier_range_over_the_middle_atoms_eV": 0.13, "barrier_definition": "The bulk's HSE06 conduction edge, lined up on the electrostatic potential at the slab's middle atoms, less the slab's r²SCAN+rVV10 Fermi level. The range is the span of those atoms' line-ups. That span is between single sites of a thin, relaxed slab, and isn't the mean's error. In 173 test designs the innermost atoms alone moved the mean by at most about 0.25 eV.", "bulk_HSE06_and_r2SCAN_edges_seconds_on_16_CPUs": 52, "crystals": ["PbO is indexed in P4/nmm, with a = 3.979 Å, c = 5.008 Å, as DFT relaxed it. It started from the Crystallography Open Database's entry 9012701, which PET-MAD relaxed first.", "CuAu is indexed in P4/mmm, with a = 2.845 Å, c = 3.533 Å, as DFT relaxed it. It started from the Crystallography Open Database's entry 9004223, which PET-MAD relaxed first."], "structure_relaxed_by_PET_MAD": {"cell_angstrom": [[3.979, 3.979, 0.0], [-11.937, 7.958, 0.0], [0.0, 0.0, 28.133]], "elements": ["Pb", "Pb", "Pb", "Pb", "Pb", "O", "O", "O", "O", "O", "O", "O", "O", "O", "O", "Pb", "Pb", "Pb", "Pb", "Pb", "Pb", "Pb", "Pb", "Pb", "Pb", "O", "O", "O", "O", "O", "O", "O", "O", "O", "O", "Pb", "Pb", "Pb", "Pb", "Pb", "Cu", "Cu", "Cu", "Cu", "Cu", "Cu", "Au", "Au", "Au", "Au", "Au", "Au", "Cu", "Cu", "Cu", "Cu", "Cu", "Cu", "Au", "Au", "Au", "Au", "Au", "Au", "Cu", "Cu", "Cu", "Cu", "Cu", "Cu", "Au", "Au", "Au", "Au", "Au", "Au", "Cu", "Cu", "Cu", "Cu", "Cu", "Cu", "Au", "Au", "Au", "Au", "Au", "Au"], "positions_angstrom": [[-7.959, 9.948, 5.5], [-3.98, 5.969, 5.5], [-7.959, 5.969, 5.5], [-0.001, 1.99, 5.5], [-0.001, 5.969, 5.5], [-7.96, 7.96, 6.695], [-3.981, 3.981, 6.695], [-3.981, 7.96, 6.695], [-0.002, 0.002, 6.695], [-0.002, 3.981, 6.695], [-5.97, 9.948, 6.697], [-1.992, 5.97, 6.697], [-5.97, 5.97, 6.697], [1.987, 1.991, 6.697], [-1.992, 1.991, 6.697], [-5.968, 7.958, 7.889], [-1.99, 3.979, 7.889], [-5.968, 3.979, 7.889], [-9.947, 7.958, 7.889], [1.989, 3.979, 7.889], [-7.939, 9.915, 10.937], [-3.961, 5.938, 10.918], [-7.982, 5.979, 10.924], [-0.005, 1.982, 10.901], [-0.014, 5.973, 10.939], [-7.958, 7.945, 12.173], [-3.98, 3.971, 12.164], [-3.984, 7.947, 12.061], [3.98, 3.966, 12.086], [-0.006, 3.973, 12.102], [-5.971, 9.934, 12.175], [-1.993, 5.96, 12.163], [-5.972, 5.957, 12.06], [1.989, 1.975, 12.087], [-1.995, 1.984, 12.105], [-5.94, 7.912, 13.302], [-1.981, 3.958, 13.322], [-2.019, 7.974, 13.295], [-9.967, 7.961, 13.32], [1.991, 3.962, 13.257], [-8.272, 10.224, 16.052], [-11.604, 13.558, 16.05], [-14.92, 16.873, 15.986], [-6.299, 12.23, 15.998], [-9.62, 15.551, 15.992], [-12.941, 18.873, 15.977], [-5.66, 9.609, 15.944], [-8.975, 12.927, 15.947], [-12.298, 16.255, 15.948], [-3.676, 11.59, 15.942], [-6.996, 14.906, 15.946], [-14.303, 14.252, 15.948], [-6.999, 8.949, 18.177], [-10.318, 12.268, 18.185], [-13.627, 15.578, 18.186], [-5.01, 10.941, 18.166], [-8.336, 14.266, 18.15], [-11.647, 17.577, 18.166], [-7.664, 11.612, 18.214], [-10.98, 14.926, 18.214], [-14.288, 18.228, 18.205], [-5.681, 13.596, 18.214], [-12.974, 12.932, 18.215], [-16.275, 16.24, 18.205], [-8.973, 10.922, 20.417], [-12.289, 14.238, 20.417], [-15.605, 17.554, 20.417], [-6.984, 12.912, 20.417], [-10.3, 16.228, 20.417], [-13.615, 19.543, 20.417], [-6.321, 10.259, 20.417], [-9.636, 13.575, 20.417], [-12.952, 16.891, 20.417], [-4.331, 12.249, 20.417], [-7.647, 15.565, 20.417], [-14.942, 14.901, 20.417], [-7.669, 9.618, 22.633], [-10.984, 12.934, 22.633], [-14.3, 16.25, 22.633], [-5.679, 11.608, 22.633], [-8.995, 14.923, 22.633], [-12.311, 18.239, 22.633], [-8.332, 12.271, 22.633], [-11.648, 15.586, 22.633], [-14.963, 18.902, 22.633], [-6.342, 14.26, 22.633], [-13.637, 13.597, 22.633], [-16.953, 16.913, 22.633]]}, "structure_relaxed_by_DFT": {"cell_angstrom": [[3.979, 3.979, 0.0], [-11.937, 7.958, 0.0], [0.0, 0.0, 28.133]], "elements": ["Pb", "Pb", "Pb", "Pb", "Pb", "O", "O", "O", "O", "O", "O", "O", "O", "O", "O", "Pb", "Pb", "Pb", "Pb", "Pb", "Pb", "Pb", "Pb", "Pb", "Pb", "O", "O", "O", "O", "O", "O", "O", "O", "O", "O", "Pb", "Pb", "Pb", "Pb", "Pb", "Cu", "Cu", "Cu", "Cu", "Cu", "Cu", "Au", "Au", "Au", "Au", "Au", "Au", "Cu", "Cu", "Cu", "Cu", "Cu", "Cu", "Au", "Au", "Au", "Au", "Au", "Au", "Cu", "Cu", "Cu", "Cu", "Cu", "Cu", "Au", "Au", "Au", "Au", "Au", "Au", "Cu", "Cu", "Cu", "Cu", "Cu", "Cu", "Au", "Au", "Au", "Au", "Au", "Au"], "positions_angstrom": [[-7.959, 9.948, 5.5], [-3.98, 5.969, 5.5], [-7.959, 5.969, 5.5], [-0.001, 1.99, 5.5], [-0.001, 5.969, 5.5], [-7.96, 7.96, 6.695], [-3.981, 3.981, 6.695], [-3.981, 7.96, 6.695], [-0.002, 0.002, 6.695], [-0.002, 3.981, 6.695], [-5.97, 9.948, 6.697], [-1.992, 5.97, 6.697], [-5.97, 5.97, 6.697], [1.987, 1.991, 6.697], [-1.992, 1.991, 6.697], [-5.968, 7.958, 7.889], [-1.99, 3.979, 7.889], [-5.968, 3.979, 7.889], [-9.947, 7.958, 7.889], [1.989, 3.979, 7.889], [-7.933, 9.912, 10.867], [-3.96, 5.944, 10.88], [-7.981, 5.98, 10.885], [-0.009, 1.991, 10.828], [-0.017, 5.978, 10.885], [-7.964, 7.951, 12.121], [-3.974, 3.971, 12.113], [-3.981, 7.951, 12.026], [3.98, 3.969, 11.991], [-0.002, 3.975, 12.039], [-5.974, 9.94, 12.123], [-1.987, 5.959, 12.118], [-5.969, 5.963, 12.021], [1.991, 1.983, 11.995], [-1.992, 1.983, 12.038], [-5.951, 7.929, 13.264], [-1.971, 3.953, 13.276], [-2.009, 7.973, 13.258], [-9.98, 7.98, 13.257], [2.0, 3.961, 13.196], [-8.192, 10.146, 16.086], [-11.543, 13.499, 16.073], [-14.865, 16.818, 16.013], [-6.231, 12.166, 15.994], [-9.553, 15.484, 15.988], [-12.868, 18.799, 16.018], [-5.588, 9.54, 15.954], [-8.917, 12.866, 15.94], [-12.25, 16.201, 15.96], [-3.608, 11.524, 15.952], [-6.938, 14.857, 15.939], [-14.251, 14.206, 15.962], [-6.985, 8.937, 18.172], [-10.301, 12.253, 18.174], [-13.614, 15.564, 18.187], [-5.003, 10.933, 18.165], [-8.328, 14.255, 18.14], [-11.634, 17.562, 18.168], [-7.657, 11.604, 18.199], [-10.968, 14.916, 18.199], [-14.282, 18.219, 18.205], [-5.677, 13.585, 18.199], [-12.967, 12.916, 18.199], [-16.271, 16.229, 18.206], [-9.011, 10.957, 20.376], [-12.327, 14.273, 20.376], [-15.642, 17.588, 20.376], [-7.021, 12.946, 20.376], [-10.337, 16.262, 20.376], [-13.653, 19.578, 20.376], [-6.358, 10.294, 20.376], [-9.674, 13.61, 20.376], [-12.99, 16.925, 20.376], [-4.369, 12.283, 20.376], [-7.685, 15.599, 20.376], [-14.979, 14.936, 20.376], [-7.706, 9.652, 22.592], [-11.022, 12.968, 22.592], [-14.338, 16.284, 22.592], [-5.717, 11.642, 22.592], [-9.033, 14.958, 22.592], [-12.348, 18.273, 22.592], [-8.37, 12.305, 22.592], [-11.685, 15.621, 22.592], [-15.001, 18.937, 22.592], [-6.38, 14.295, 22.592], [-13.675, 13.631, 22.592], [-16.99, 16.947, 22.592]]}, "notes_on_the_results": {"warnings": ["The ceramic's top, from which the height is taken, is at its highest Pb, and 0.35 Å above the bare face's. Of the atoms in its outer 1 Å, 5 of 5 Pb have risen by 0.27 to 0.35 Å and 10 of 10 O have risen by 0.26 to 0.39 Å.", "The ceramic itself would cleave for less than the work of adhesion, at 0.38 J/m²."]}, "run_times": ["search of a film's placings with PET-MAD (88 atoms): 57 s on 16 vCPUs (AMD EPYC).", "r²SCAN+rVV10 relaxation of a slab, 5 runs (40 to 88 atoms): 71 to 230 s each on 16 vCPUs (AMD EPYC, Intel Xeon).", "r²SCAN+rVV10 levels of a slab (88 atoms): 73 s on 16 vCPUs (AMD EPYC)."]}